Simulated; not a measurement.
{"formula": "Sc4ZrO", "space_group": "C2/c", "property": "surface energy and work function", "of": {"face": "(0 0 1)", "termination": "half a plane of Zr, with Sc at 0.51 Å beneath it as cut"}, "method": {"name": "r²SCAN on a slab", "program": "dft", "known_error": "In our r²SCAN tests on four faces of Fe and Ni, work functions were 0.25 to 1.0 eV too low, and Fe's mean surface energy matched measurement; other magnets' are untested."}, "notes": ["Those differ slightly, which adds to the error of any difference between the runs, and can by itself fail a check.", "The slab was started in the crystal's magnetic order, and no other was tried at the face.", "The surface stress is rough: in our test on one face of a metal, it went from 0.8 to 1.9 N/m with the mesh and the thickness.", "The cut leaves half of one plane on each side, and a face that ends in a whole plane can have very different values.", "The cut breaks 27.1 Sc–Sc (3.13 to 3.22 Å), 12.3 Sc–Zr (3.17 to 3.32 Å), 4.9 Sc–O (2.25 Å) and 2.5 Zr–Zr (3.24 Å) bonds per nm², for the two new faces together.", "The slab is bare and stoichiometric. A learned potential (PET-OMat) chose its cut and starting positions, from which r²SCAN relaxed it. A reconstruction may have been missed, and no other thickness was tried."], "caution": "The crystal's structure or ground state is in some doubt; see the notes after the results.", "values": {"surface_energy_J_per_m2": 1.51, "work_function_eV": 3.07, "tensile_surface_stress_averaged_over_directions_N_per_m": 0.7, "outer_atoms_move_out_from_slab_middle_A": {"Zr": -0.71}}, "structure": {"cell": {"a": 14.348, "b": 5.662, "c": 6.083, "beta": 105.02}, "sites": [["Sc", "8f", 0.1001, 0.0929, 0.9423], ["Sc", "8f", 0.2025, 0.4362, 0.6631], ["Zr", "4e", 0, 0.4018, 0.25], ["O", "4c", 0.25, 0.25, 0]], "relaxed_in": "r²SCAN", "starting_structure": "a calculated one from the Alexandria database", "slab": {"atoms": 48, "thickness_A": 11.8, "surface_cell": {"a": 5.66, "b": 14.35, "gamma": 90.0}}}, "ground_state": {"method": "r²SCAN", "program": "dft", "energy_above_hull_meV_per_atom": 25, "magnetic_order": "antiferromagnetic", "kind_of_order_is_decided_in_this_method": false}, "notes_on_the_results": {"notes": ["Another cut of this face gives 1.54 J/m², as the mean of its two sides.", "Another cut of this face gives 1.41 J/m².", "The remaining notes are on the crystal's structure and ground state.", "The magnetic order is undecided, since the lowest states are too close to rank with confidence. DFT often gives a metal weak moments that the real one lacks, so this one's may not be real."]}, "run_times": {"this_property": ["The learned potential PET-OMat, first guess at the structure, which DFT may not use (24 atoms): 9 s on 4 vCPUs (AMD EPYC).", "The learned potential PET-OMat, screening and relaxations of candidate slabs, 4 runs (at most 96 atoms): from 66 s (1 face) to 6.3 min (14 faces) on 16 vCPUs (AMD EPYC), summing to 11 min.", "r²SCAN relaxation in a fixed cell (96 atoms, 14 k-points, spin-polarised, cell with vacuum, 8 steps): 31 min on 32 vCPUs (AMD EPYC).", "r²SCAN relaxation in a fixed cell, 6 runs (spin-polarised, cell with vacuum): from 2.2 min (24 atoms, 42 k-points, 6 steps) to 22 min (48 atoms, 25 k-points, 8 steps) on 16 vCPUs (AMD EPYC), summing to 64 min.", "r²SCAN single point (96 atoms, 30 k-points, spin-polarised, cell with vacuum): 22 min on 32 vCPUs (AMD EPYC).", "r²SCAN single point (24 atoms, 90 k-points, spin-polarised, cell with vacuum): 21 min on 4 vCPUs (Intel Xeon Platinum 8259CL).", "r²SCAN single point, 7 runs (spin-polarised): from 5.3 min (48 atoms, 245 k-points) to 23 min (48 atoms, 40 k-points, cell with vacuum) on 16 vCPUs (AMD EPYC), summing to 76 min.", "r²SCAN single point (24 atoms, 600 k-points, spin-polarised): 3.3 h on 16 vCPUs (AMD EPYC).", "r²SCAN single point, 2 runs (spin-polarised): 14 s (48 atoms, 225 k-points) and 30 s (24 atoms, 600 k-points) on one H100 GPU.", "r²SCAN single point (24 atoms, 450 k-points, spin-polarised): 4.4 min on 16 vCPUs (AMD EPYC).", "Together these used 124 vCPU-hours and 44 s of an H100.", "These runs were for 7 cuts of its faces together."]}}